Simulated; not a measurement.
{"formula": "Ag2TeS3", "space_group": "Cc", "property": "surface energy and band edges", "of": {"face": "(0 0 1)", "terminations": ["half a plane of S, with S at 0.31 Å and S at 0.57 Å beneath it as cut", "half a plane of S, with Ag at 1.98 Å beneath it as cut"]}, "method": {"name": "r²SCAN on a slab", "program": "dft"}, "notes": ["The cut leaves half of one plane on each side, and a face that ends in a whole plane can have very different values.", "The cut breaks 6.3 Ag–S (2.55 to 2.80 Å) and 1.3 Te–S (2.40 Å) bonds per nm², for the two new faces together.", "The slab's two sides differ, so its energy and stress are their means, and any pair of numbers is in the order of the terminations.", "The slab is bare and stoichiometric. A learned potential (PET-OMat) chose its cut.", "The values leave out spin–orbit coupling.", "The remaining notes are on the crystal's structure and ground state.", "r²SCAN puts Cu's and Ag's filled d levels too high, so such a compound's gap is typically 0.6 to 1.1 eV too narrow, and can close."], "caution": "Some of these results are doubtful; see the notes after them.", "values": {"mean_surface_energy_J_per_m2": null, "ionisation_energy_eV": null, "electron_affinity_eV": null}, "structure": {"cell": {"a": 6.832, "b": 11.562, "c": 7.987, "beta": 115.79}, "sites": [["Ag", "4a", 0, 0.0499, 0], ["Ag", "4a", 0.004, 0.2808, 0.455], ["Te", "4a", 0.0149, 0.3954, 0.9857], ["S", "4a", 0.2308, 0.2287, 0.1007], ["S", "4a", 0.2598, 0.4601, 0.6801], ["S", "4a", 0.281, 0.128, 0.6375]], "relaxed_in": "r²SCAN", "starting_structure": "a measured one from the Crystallography Open Database", "slab": {"atoms": 72, "thickness_A": 21.6, "surface_cell": {"a": 6.71, "b": 11.77, "gamma": 91.2}}}, "ground_state": {"method": "r²SCAN", "program": "dft", "energy_above_hull_meV_per_atom": 0, "magnetic_order": "none"}, "notes_on_the_results": {"notes": ["As cut, the slab has an electric field inside, from a polar cut or from charge that passes between its sides, and it wasn't relaxed. Another termination of this face needn't have one. Such a field tilts a slab's levels, and makes its energy depend on its thickness. So its figures are unreliable, and none is given as a value."], "on_the_method": {"known_error": "None applies, since it gives no value."}}, "run_times": {"this_property": ["The learned potential PET-OMat, first guess at the structure, which DFT may not use (12 atoms): 14 s on 4 vCPUs (AMD EPYC).", "The learned potential PET-OMat, screening and relaxations of candidate slabs, 5 runs (at most 128 atoms): from 69 s (1 face) to 4.9 min (14 faces) on 16 vCPUs (AMD EPYC), summing to 13 min.", "r²SCAN relaxation in a fixed cell, 4 runs (9 k-points, cell with vacuum): from 24 s (24 atoms, 7 steps) to 33 s (36 atoms, 7 steps) on 16 vCPUs (AMD EPYC), summing to 2.0 min.", "r²SCAN single point, 9 runs: from 16 s (12 atoms, 54 k-points) to 36 s (24 atoms, 9 k-points, cell with vacuum) on 4 vCPUs (AMD EPYC), summing to 3.6 min.", "r²SCAN single point, 19 runs: from 12 s (24 atoms, 24 k-points) to 8.3 min (120 atoms, 24 k-points, cell with vacuum) on 16 vCPUs (AMD EPYC), summing to 35 min.", "r²SCAN single point with band energies, 2 runs (36 atoms, 9 k-points, bands at 20 k-points, cell with vacuum): 40 to 42 s each on 16 vCPUs (AMD EPYC).", "r²SCAN single point with band energies, 2 runs (12 atoms, bands at 1 k-point): 11 s (3×3×3 k-mesh) and 14 s (36 k-points) on 4 vCPUs (AMD EPYC).", "HSE06 single point with band energies (12 atoms, 36 k-points, bands at 3 k-points): 38 s on 16 vCPUs (AMD EPYC).", "HSE06 single point, 2 runs (24 atoms, 4 k-points, cell with vacuum): 29 to 32 s each on 16 vCPUs (AMD EPYC).", "Together these used 14 vCPU-hours.", "These runs were for 10 cuts of its faces together."]}}